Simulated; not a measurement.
{"material": "amorphous SiO₂/largely crystalline HfO₂ with an oxide layer of 75% Ti and 25% Lu", "family": "dipole layers between amorphous silica and largely crystalline hafnia", "design": {"dopant": "Ti", "codopant": "Lu", "share": 25}, "added_cations_1e14_per_cm2": {"Lu": 1.81, "Ti": 5.44}, "method": "Learned potentials made this structure. NEP89 quenched the two films, and PET-MAD relaxed them, and then, with every mass set to 25 u, melted the middle of the stack at 5000 K, held it at 3200 K for 4.5 ps, cooled it to 1400 K in 9 ps and then to 100 K, and relaxed it. r²SCAN at 500 eV (PAW, Γ point, dipole correction) then relaxed it for up to 12 steps, towards 0.12 eV/Å. Atoms tagged 0 stayed where the potentials put them, and those tagged 2 moved as one body. The undoped stacks' and crystalline oxides' values were calculated beforehand in the DFT code, with the same PAW files. A threshold shift is the vacuum step of a blank, which is the same stack with a layer of HfO₂, less this stack's.", "check_against_measurements": "This method missed its check: for six elements, differences between mean shifts were 0.32 V off, where 0.25 was allowed and predicting no change gives 0.44. That supports a large change's direction, and not its size. The other quantities are unchecked. No measured shift was compared for Lu. Measured with Ti alone, in other stacks: about +0.25 V for 1 nm of its oxide (Maeng et al., Applied Physics Letters 96, 082905, 2010).", "limits": "There is no silicon channel, gate metal or fixed charge, and the layer was put at the interface by hand. The potentials have no explicit long-range electrostatics. PET-MAD's energies favour large dipoles more than r²SCAN's do, so it probably exaggerates differences between layers. The slab's free faces can set its gap. The melt's height is fixed by an assumed volume for each oxide, which the added thickness mostly repeats.", "note": "This is one small glass. Its step scatters from glass to glass by 0.6 to 1.2 V, depending on the layer, so only the mean of many is a prediction. A state's shares are as the DFT code divides it among the atoms, and another division would give other shares.", "zero_of_the_shifts": "The blank only adds HfO₂ to HfO₂, which should shift nothing, yet its vacuum step lies 0.26 ± 0.05 V from that of the stack with no layer, for an unknown cause. So the zero of these shifts is unsure by about that much, and those from the blank were mostly more negative than the measured ones. This layer's mean shift is negative from the blank and positive from the stack with no layer, so the calculation doesn't show which way it moves a threshold.", "threshold_shift_of_all_cells_V": {"mean": -0.099, "standard_error": 0.064, "cells": 126, "mean_from_the_stack_with_no_layer": 0.167}, "r2SCAN": {"vacuum_step_hafnia_less_silica_eV": -1.47, "slab_gap_eV": 3.086, "highest_filled_state_shares": {"O": 0.92, "Si": 0.04, "Hf": 0.0, "Ti": 0.0, "Lu": 0.04}, "lowest_empty_state_shares": {"O": 0.18, "Si": 0.02, "Hf": 0.0, "Ti": 0.8, "Lu": 0.0}, "threshold_shift_V": -0.533, "largest_force_left_eV_per_angstrom": 0.114, "dopants": {"Lu": {"effective_coordination_number": 4.48, "oxygen_bond_angstrom": 2.166, "share_of_its_oxygens_on_Si": 0.89, "share_of_its_oxygens_on_Hf": 0.22}, "Ti": {"effective_coordination_number": 4.5, "oxygen_bond_angstrom": 1.877, "share_of_its_oxygens_on_Si": 0.57, "share_of_its_oxygens_on_Hf": 0.39}}, "Si_O_Si_bridges": 39, "oxygens_on_one_Si": 18, "O_O_bonds": 0}, "structure_from_the_learned_potentials": {"cell_angstrom": [10.5, 10.5, 30.0], "elements": "O O Si O Si Si Si O O O O Si O O O O O O O Si O Si O Si O Si Si O O Si O Si O O O O O Si O O Si O Si Si O O Si O O O O Si Si O O O Si O Si O O O O O O O O Si O Si Si O Hf O O Hf O Hf O O Hf O Hf O O O O O Hf Hf O O Hf O O O O Hf O O Hf O O O O O O O Hf Hf O O O O Hf O Hf O Hf Hf O O Hf Hf Hf O O Hf O O Hf O Hf O O O O Hf O Hf O O O O O Ti O O O O O Ti O O Lu Ti Ti Ti O O Lu O O O Ti O O", "tags": "01110001101101101001010101101101101111000100010111111011000110001001110122111111122221211221121121211211112212212122222112221121222221112211212111111111111111111111111", "positions_angstrom": [[1.367, 3.552, 9.411], [0.863, 4.559, 11.591], [6.93, 4.804, 9.969], [4.893, 4.129, 12.751], [2.68, 0.043, 7.616], [1.785, 3.06, 7.914], [7.221, 2.867, 6.299], [4.78, 0.925, 11.994], [8.843, 8.873, 11.149], [1.906, 1.447, 7.847], [7.228, 0.188, 12.011], [3.996, 8.187, 12.624], [5.672, 4.278, 9.002], [9.995, 7.629, 14.747], [1.469, 6.511, 13.376], [3.459, 10.0, 8.962], [3.848, 2.225, 14.03], [0.466, 3.497, 6.989], [2.461, 7.602, 8.941], [3.469, 1.678, 12.54], [6.526, 1.433, 5.898], [1.044, 1.434, 15.784], [8.234, 2.994, 7.652], [8.094, 10.25, 10.685], [9.153, 5.465, 6.922], [4.672, 5.396, 11.787], [5.848, 10.489, 12.811], [6.089, 9.77, 7.132], [9.045, 0.936, 10.232], [2.874, 7.615, 16.927], [8.081, 5.749, 9.24], [10.433, 8.71, 11.124], [2.809, 2.679, 11.451], [5.876, 3.805, 6.512], [2.35, 0.58, 12.839], [0.357, 7.142, 11.116], [6.018, 5.734, 10.975], [2.196, 4.006, 10.795], [10.291, 7.312, 8.235], [7.688, 7.738, 7.71], [4.943, 3.433, 7.823], [5.42, 5.757, 16.939], [8.811, 6.591, 8.042], [9.366, 3.856, 6.769], [3.839, 0.305, 6.468], [3.529, 8.459, 11.091], [5.399, 0.698, 6.864], [3.38, 5.096, 10.767], [10.257, 5.131, 15.314], [9.471, 5.792, 12.898], [3.083, 9.408, 18.815], [0.427, 6.01, 12.252], [9.299, 6.13, 14.504], [5.242, 8.067, 8.922], [7.765, 3.688, 10.74], [1.633, 4.452, 17.285], [3.756, 8.474, 9.493], [8.5, 3.417, 5.38], [6.584, 8.789, 8.299], [5.792, 3.74, 15.2], [3.012, 8.689, 13.853], [1.533, 9.385, 7.319], [3.312, 3.668, 7.612], [7.314, 9.8, 9.348], [5.718, 0.267, 14.423], [0.505, 9.265, 9.712], [5.182, 1.82, 8.055], [0.741, 0.462, 13.061], [7.713, 5.889, 14.768], [4.462, 3.734, 14.284], [1.046, 8.33, 8.498], [0.478, 9.441, 12.476], [8.441, 9.663, 23.086], [4.943, 0.598, 24.613], [5.832, 7.714, 18.648], [1.405, 0.15, 18.507], [1.422, 9.327, 20.92], [4.942, 5.647, 19.093], [8.054, 2.279, 18.834], [4.747, 9.47, 20.91], [9.995, 2.877, 20.553], [10.189, 5.531, 22.804], [1.437, 4.412, 23.09], [3.191, 0.275, 22.801], [3.19, 5.522, 22.795], [10.482, 1.475, 17.022], [10.191, 0.28, 22.793], [7.785, 6.521, 17.26], [1.383, 5.257, 19.111], [6.691, 6.998, 24.186], [1.439, 0.597, 24.614], [6.973, 8.876, 15.92], [4.737, 0.142, 19.144], [1.437, 3.039, 24.564], [10.346, 6.613, 18.802], [5.21, 1.838, 20.089], [4.936, 3.04, 24.568], [8.597, 5.466, 18.784], [3.189, 2.996, 22.608], [2.964, 6.853, 18.386], [6.853, 3.02, 20.468], [8.438, 5.85, 24.62], [5.226, 0.305, 17.119], [1.45, 3.847, 20.831], [1.532, 6.755, 20.629], [2.335, 0.896, 16.648], [10.19, 8.254, 22.607], [6.69, 8.252, 22.603], [6.644, 8.263, 20.482], [10.191, 7.001, 24.192], [4.94, 5.849, 24.609], [2.068, 6.628, 15.869], [10.191, 3.004, 22.606], [8.475, 4.282, 20.946], [3.191, 6.995, 24.183], [3.19, 8.248, 22.599], [10.192, 1.747, 24.188], [6.692, 0.279, 22.796], [6.691, 1.745, 24.191], [3.406, 2.949, 20.496], [8.365, 1.613, 21.064], [8.442, 0.597, 24.614], [1.44, 9.662, 23.085], [3.191, 1.745, 24.192], [10.249, 8.005, 20.36], [10.419, 1.678, 12.489], [8.44, 8.292, 24.56], [3.065, 8.094, 20.468], [4.94, 8.29, 24.557], [8.442, 3.039, 24.562], [4.94, 4.407, 23.089], [6.691, 5.527, 22.798], [8.441, 4.414, 23.092], [0.118, 1.233, 19.663], [6.664, 4.642, 19.118], [4.802, 6.89, 20.659], [1.443, 8.291, 24.558], [4.942, 9.661, 23.085], [5.032, 4.166, 21.002], [8.641, 0.27, 19.478], [1.442, 5.85, 24.615], [1.208, 2.819, 15.04], [6.685, 3.0, 22.611], [8.206, 6.985, 20.137], [0.63, 0.262, 14.695], [6.913, 4.889, 16.085], [8.154, 0.286, 17.458], [3.365, 4.396, 19.134], [4.33, 8.148, 16.401], [2.846, 1.337, 19.412], [10.163, 4.115, 18.975], [1.308, 7.867, 14.66], [6.7, 10.032, 19.45], [3.268, 4.605, 14.848], [9.574, 2.736, 10.915], [6.835, 0.166, 16.109], [6.247, 7.529, 16.916], [1.538, 4.601, 15.573], [10.236, 9.399, 18.879], [8.228, 4.011, 16.979], [3.753, 10.119, 15.535], [1.926, 8.896, 16.444], [8.557, 9.316, 20.973], [5.42, 8.93, 12.733], [8.687, 2.138, 17.018], [7.786, 1.722, 15.551], [4.261, 6.613, 12.752]]}, "structure_after_r2SCAN": {"cell_angstrom": [10.5, 10.5, 30.0], "elements": "O O Si O Si Si Si O O O O Si O O O O O O O Si O Si O Si O Si Si O O Si O Si O O O O O Si O O Si O Si Si O O Si O O O O Si Si O O O Si O Si O O O O O O O O Si O Si Si O Hf O O Hf O Hf O O Hf O Hf O O O O O Hf Hf O O Hf O O O O Hf O O Hf O O O O O O O Hf Hf O O O O Hf O Hf O Hf Hf O O Hf Hf Hf O O Hf O O Hf O Hf O O O O Hf O Hf O O O O O Ti O O O O O Ti O O Lu Ti Ti Ti O O Lu O O O Ti O O", "tags": "01110001101101101001010101101101101111000100010111111011000110001001110122111111122221211221121121211211112212212122222112221121222221112211212111111111111111111111111", "positions_angstrom": [[1.367, 3.552, 9.411], [0.918, 4.521, 11.613], [6.936, 4.8, 9.959], [4.951, 4.076, 12.675], [2.68, 0.043, 7.616], [1.785, 3.06, 7.914], [7.221, 2.867, 6.299], [4.841, 0.862, 11.901], [8.859, 8.862, 11.13], [1.906, 1.447, 7.847], [7.305, 0.21, 11.994], [4.075, 8.159, 12.593], [5.672, 4.278, 9.002], [10.071, 7.569, 14.759], [1.534, 6.542, 13.299], [3.459, 10.0, 8.962], [3.879, 2.134, 13.922], [0.466, 3.497, 6.989], [2.461, 7.602, 8.941], [3.515, 1.606, 12.417], [6.526, 1.433, 5.898], [1.178, 1.35, 15.759], [8.234, 2.994, 7.652], [8.133, 10.248, 10.655], [9.153, 5.465, 6.922], [4.706, 5.38, 11.763], [5.909, 10.451, 12.744], [6.089, 9.77, 7.132], [9.097, 0.931, 10.211], [3.004, 7.519, 16.822], [8.081, 5.749, 9.24], [10.441, 8.661, 11.103], [2.882, 2.664, 11.368], [5.876, 3.805, 6.512], [2.374, 0.51, 12.601], [0.344, 7.088, 11.048], [6.044, 5.745, 10.957], [2.232, 3.996, 10.772], [10.291, 7.312, 8.235], [7.688, 7.738, 7.71], [4.943, 3.433, 7.823], [5.525, 5.675, 16.864], [8.811, 6.591, 8.042], [9.366, 3.856, 6.769], [3.839, 0.305, 6.468], [3.541, 8.427, 11.087], [5.399, 0.698, 6.864], [3.397, 5.108, 10.756], [10.35, 5.057, 15.255], [9.532, 5.761, 12.877], [3.248, 9.346, 18.73], [0.478, 5.995, 12.216], [9.38, 6.076, 14.484], [5.242, 8.067, 8.922], [7.75, 3.671, 10.731], [1.771, 4.382, 17.21], [3.756, 8.474, 9.493], [8.5, 3.417, 5.38], [6.584, 8.789, 8.299], [5.852, 3.619, 15.117], [3.125, 8.695, 13.824], [1.533, 9.385, 7.319], [3.312, 3.668, 7.612], [7.314, 9.8, 9.348], [5.773, 0.21, 14.355], [0.505, 9.265, 9.712], [5.182, 1.82, 8.055], [0.817, 0.363, 13.018], [7.785, 5.82, 14.721], [4.527, 3.632, 14.19], [1.046, 8.33, 8.498], [0.509, 9.335, 12.48], [8.587, 9.629, 22.992], [5.089, 0.565, 24.519], [5.98, 7.664, 18.546], [1.546, 0.077, 18.511], [1.568, 9.318, 20.796], [5.074, 5.595, 18.995], [8.165, 2.228, 18.738], [4.887, 9.435, 20.828], [10.136, 2.843, 20.462], [10.334, 5.497, 22.71], [1.582, 4.378, 22.996], [3.337, 0.241, 22.708], [3.335, 5.488, 22.701], [10.572, 1.372, 16.95], [10.337, 0.246, 22.7], [7.9, 6.45, 17.18], [1.514, 5.204, 19.024], [6.837, 6.964, 24.092], [1.585, 0.563, 24.52], [7.1, 8.804, 15.813], [4.878, 0.097, 19.072], [1.582, 3.005, 24.47], [10.481, 6.565, 18.719], [5.346, 1.826, 19.952], [5.082, 3.007, 24.474], [8.727, 5.421, 18.701], [3.334, 2.963, 22.514], [3.094, 6.785, 18.287], [6.988, 2.981, 20.37], [8.584, 5.817, 24.526], [5.357, 0.23, 17.048], [1.587, 3.816, 20.741], [1.671, 6.726, 20.542], [2.459, 0.837, 16.648], [10.335, 8.22, 22.513], [6.836, 8.218, 22.509], [6.774, 8.214, 20.387], [10.336, 6.967, 24.098], [5.086, 5.815, 24.515], [2.17, 6.56, 15.762], [10.337, 2.97, 22.512], [8.616, 4.249, 20.848], [3.337, 6.962, 24.089], [3.336, 8.214, 22.505], [10.338, 1.713, 24.094], [6.838, 0.246, 22.702], [6.837, 1.711, 24.098], [3.552, 2.912, 20.411], [8.504, 1.581, 20.966], [8.587, 0.564, 24.52], [1.586, 9.628, 22.991], [3.336, 1.712, 24.098], [10.374, 7.956, 20.266], [10.406, 1.563, 12.554], [8.586, 8.259, 24.466], [3.208, 8.047, 20.386], [5.085, 8.256, 24.463], [8.588, 3.005, 24.468], [5.086, 4.374, 22.995], [6.837, 5.493, 22.704], [8.586, 4.38, 22.998], [0.243, 1.191, 19.595], [6.799, 4.598, 19.025], [4.949, 6.854, 20.56], [1.588, 8.257, 24.464], [5.087, 9.628, 22.992], [5.174, 4.13, 20.913], [8.773, 0.227, 19.394], [1.588, 5.816, 24.522], [1.307, 2.73, 14.999], [6.831, 2.966, 22.517], [8.35, 6.95, 20.05], [0.872, 0.146, 14.659], [6.981, 4.78, 15.997], [8.228, 0.23, 17.376], [3.5, 4.348, 19.052], [4.458, 8.058, 16.307], [2.983, 1.266, 19.398], [10.293, 4.068, 18.872], [1.376, 7.86, 14.628], [6.831, 9.986, 19.388], [3.347, 4.526, 14.752], [9.548, 2.712, 11.029], [6.945, 0.093, 16.018], [6.376, 7.458, 16.808], [1.634, 4.52, 15.499], [10.353, 9.347, 18.793], [8.32, 3.928, 16.872], [3.864, 10.064, 15.505], [2.046, 8.804, 16.388], [8.701, 9.278, 20.886], [5.517, 8.885, 12.629], [8.782, 2.067, 16.917], [7.896, 1.634, 15.439], [4.326, 6.583, 12.755]]}, "run_times": ["melt and quench of 2 cells with the learned potential PET-MAD, 64 runs (167 atoms): 2,076 to 5,847 s each on 4 vCPUs (AMD EPYC, Intel Xeon).", "r²SCAN relaxation, 128 runs (167 atoms): 122 to 1,165 s each on 16 vCPUs (AMD EPYC, Intel Xeon).", "HSE06 single point, 4 runs (167 atoms): 754 to 1,381 s each on 16 vCPUs (Intel Xeon)."]}